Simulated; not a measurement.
{"material": "TaSi₂ on ZnSe(001)", "family": "semiconductors under one contact", "design": {"semiconductor": "ZnSe", "face": "(001)", "contact": "TaSi2"}, "name": "TaSi₂ on ZnSe(001)", "semiconductor": "ZnSe", "semiconductor_face": "(001)", "contact": "TaSi2", "contact_structure": "CrSi₂ type", "contact_space_group": "P6_222", "spin": "none, so any magnetic order is left out", "terminating_element": null, "segregated_element": null, "method": "Periodic cells of alternating semiconductor and contact, each with two interfaces and its own orientation of the contact, which takes the strain. The learned potential PET-MAD chose each cell's endings and arrangement. Our DFT code then relaxed all but the semiconductor's middle in r²SCAN (PAW, 480 eV). A barrier joins r²SCAN's Fermi level to the bulk's HSE06 band edges through the electrostatic potential in that middle, with spin–orbit coupling in the valence edge. It and the interface energy are means of the cell's two interfaces. The interface energy is against the bulk semiconductor and the strained contact, whose strain energy is the learned potential's, at the chemical potentials given, which are in the middle of any range that is left free, and against the pure element for any added atoms. That with no reservoir has each cell at the potentials that favour it least, of those that the two crystals allow. A relaxation has settled once its forces are under 0.12 eV/Å and the next step promises under 0.03 eV, or once they are under 0.35 eV/Å and two steps have gained under 0.03 eV.", "check_against_measurements": {"summary": "The calculated electron barriers were compared with 84 published values, for cleanly laid metals and a few silicides on 16 semiconductors, and their difference between two semiconductors under one contact was 0.42 eV off (root mean square), or 0.38 eV without two partly finished cases. Diamond, SiC, GaN and ZnO were then set aside, as their barriers had been 0.6 to 1.2 eV off in separate checks of changing the contact, and on the other eleven it was 0.30 eV off, against 0.58 eV for predicting none, with barriers that were 0.16 eV too low on average, and nearly 0.4 eV on ZnS, ZnTe and CdTe. The difference between two contacts on one III–V crystal was worse than predicting none, and so was that between two nitrides or other such compounds on Si or Ge. On Ge, counting a later comparison, six of the seven contacts that were calculated under 0.35 eV measure 0.49 to 0.60. The ordered alloys, InAs, GaSb, AlSb, AlP, BP, BAs, BeTe, CdSe, the polar faces of CdS, compound contacts on any of these but Si and Ge, hole barriers, interface energies and the effect of changing the face are unchecked.", "properties": {"electron barrier": {"bar": "missed, with an error in a change of 0.42 eV, against a bar of 0.40 and 1.50 for predicting no change, once two partly finished cases are counted", "least_change_taken_as_resolved": "0.45 eV"}}, "failed": {"a barrier's change between two contacts on one III–V crystal": "an error in a change of 0.22 eV, against a bar of 0.40 and 0.17 for predicting no change", "a barrier's change between two nitrides or other such compounds on Si or Ge": "an error in a change of 0.36 eV, against a bar of 0.40 and 0.26 for predicting no change"}}, "notes": ["every interface is clean and at 0 K; the search lets the outer 3 to 4 Å of each crystal mix, which for a reactive metal can take up most or all of the contact, as that may be only 11 Å thick", "the search is short and can miss the lowest arrangement, and the barriers have no image lowering or band bending", "the k-mesh is shifted to leave out the zone's centre, so states at a band's very edge aren't sampled; a negative barrier means that the Fermi level lies in the band, and its size is rough", "VASP supplied the band edges' small steps from the k-mesh to the true extrema, and the spin–orbit shift"], "caution": "Some of these results are doubtful; see the notes after them.", "electron_barrier_eV": 1.11, "hole_barrier_eV": 1.18, "hse06_band_gap_eV": 2.29, "interface_energy_J_per_m2": 1.49, "interface_energy_with_no_reservoir_J_per_m2": 2.33, "values_are": "means over the cells", "cells_without_a_result": 0, "barrier_standard_error_eV": 0.16, "barrier_standard_error_is": "from the difference between a cell's two interfaces", "chemical_potentials_against_the_elements_eV": {"Zn": -0.85, "Se": -0.85, "Ta": -0.69, "Si": -0.35}, "cells": [{"contact_face": "(10-10)", "contact_strains_percent": [4.2, -1.6], "area_angstrom2": 96.3, "formula": "Se56Si54Ta33Zn47", "electron_barrier_eV": 1.34, "hole_barrier_eV": 0.95, "interface_energy_J_per_m2": 1.25, "rough_electron_barriers_at_the_semiconductors_upper_and_lower_faces_from_the_field_in_its_middle_eV": [1.02, 1.67], "k_mesh": [4, 2, 1], "largest_force_eV_per_angstrom": 0.079, "relaxation_settled": true, "thickest_mixed_layer_angstrom": 0.0, "contact_atoms": 87, "contact_atoms_over_3.6_angstrom_from_the_semiconductors": 63, "structure_from_the_learned_potential": {"lattice_angstrom": [[8.015, 0.0, 0.0], [0.0, 12.022, 0.0], [-0.009, -4.005, 38.848]], "species": ["Si", "Si", "Si", "Si", "Si", "Si", "Ta", "Ta", "Ta", "Si", "Si", "Si", "Si", "Si", "Si", "Si", "Si", "Si", "Ta", "Ta", "Ta", "Ta", "Ta", "Ta", "Se", "Se", "Se", "Se", "Se", "Se", "Zn", "Zn", "Zn", "Zn", "Zn", "Se", "Se", "Se", "Se", "Se", "Se", "Zn", "Zn", "Zn", "Zn", "Zn", "Zn", "Se", "Se", "Se", "Se", "Se", "Se", "Zn", "Zn", "Zn", "Zn", "Zn", "Zn", "Se", "Se", "Se", "Se", "Se", "Se", "Zn", "Zn", "Zn", "Zn", "Zn", "Zn", "Se", "Se", "Se", "Se", "Se", "Se", "Zn", "Zn", "Zn", "Zn", "Zn", "Zn", "Se", "Se", "Se", "Se", "Se", "Se", "Zn", "Zn", "Zn", "Zn", "Zn", "Zn", "Se", "Se", "Se", "Se", "Se", "Se", "Zn", "Zn", "Zn", "Zn", "Zn", "Zn", "Se", "Se", "Se", "Se", "Se", "Se", "Zn", "Zn", "Zn", "Zn", "Zn", "Zn", "Se", "Se", "Se", "Se", "Se", "Se", "Se", "Se", "Ta", "Ta", "Ta", "Ta", "Ta", "Ta", "Si", "Si", "Si", "Si", "Si", "Si", "Si", "Si", "Si", "Ta", "Ta", "Ta", "Si", "Si", "Si", "Si", "Si", "Si", "Si", "Si", "Si", "Ta", "Ta", "Ta", "Ta", "Ta", "Ta", "Si", "Si", "Si", "Si", "Si", "Si", "Si", "Si", "Si", "Ta", "Ta", "Ta", "Si", "Si", "Si", "Si", "Si", "Si", "Si", "Si", "Si", "Ta", "Ta", "Ta", "Ta", "Ta", "Ta", "Si", "Si", "Si"], "cartesian_positions_angstrom": [[5.747, 11.64, -15.804], [6.298, 8.396, -15.804], [3.595, 4.394, -15.757], [0.434, 3.618, -15.756], [0.904, 0.402, -15.759], [3.127, 7.611, -15.757], [2.011, 10.018, -15.202], [4.656, 1.992, -15.177], [7.383, 6.02, -15.179], [7.567, 10.338, -14.546], [4.472, 9.693, -14.547], [7.079, 1.71, -14.374], [4.965, 6.301, -14.37], [2.223, 2.239, -14.327], [1.804, 5.774, -14.331], [6.018, 4.007, -13.853], [3.259, 11.993, -13.824], [0.766, 8.044, -13.828], [5.756, 11.482, -13.141], [6.287, 8.545, -13.143], [0.732, 0.33, -13.1], [3.294, 7.678, -13.098], [3.54, 4.296, -13.072], [0.483, 3.722, -13.074], [4.388, 9.652, -11.561], [7.658, 10.375, -11.561], [7.938, 5.837, -11.426], [4.086, 2.183, -11.418], [0.15, 2.01, -11.147], [3.86, 6.001, -11.14], [6.06, 5.95, -9.887], [5.968, 2.061, -9.889], [2.269, 1.969, -9.732], [1.736, 6.051, -9.732], [6.018, 10.016, -9.672], [2.065, 11.89, -8.631], [1.944, 8.152, -8.634], [2.004, 4.01, -8.428], [5.998, 0.06, -8.455], [6.013, 4.006, -8.424], [6.032, 7.95, -8.452], [0.141, 0.01, -7.167], [3.871, 8.006, -7.17], [3.91, -0.009, -7.093], [0.104, 8.024, -7.092], [3.993, 4.027, -7.011], [0.018, 3.989, -7.01], [4.004, 1.993, -5.648], [4.005, 6.048, -5.655], [4.006, 9.996, -5.677], [0.002, 1.968, -5.653], [0.003, 6.022, -5.648], [0.0, 10.041, -5.677], [6.011, 10.018, -4.25], [6.011, 2.004, -4.25], [6.011, 6.011, -4.25], [2.004, 10.018, -4.25], [2.004, 2.004, -4.25], [2.004, 6.011, -4.25], [6.011, 12.022, -2.834], [6.011, 4.007, -2.834], [6.011, 8.014, -2.834], [2.004, 12.022, -2.834], [2.004, 4.007, -2.834], [2.004, 8.014, -2.834], [0.0, 8.014, -1.417], [0.0, 0.0, -1.417], [0.0, 4.007, -1.417], [4.007, 8.014, -1.417], [4.007, 0.0, -1.417], [4.007, 4.007, -1.417], [0.0, 10.018, 0.0], [0.0, 2.004, 0.0], [0.0, 6.011, 0.0], [4.007, 10.018, 0.0], [4.007, 2.004, 0.0], [4.007, 6.011, 0.0], [2.004, 6.011, 1.417], [2.004, 10.018, 1.417], [2.004, 2.004, 1.417], [6.011, 6.011, 1.417], [6.011, 10.018, 1.417], [6.011, 2.004, 1.417], [2.004, 8.014, 2.834], [2.004, 12.022, 2.834], [2.004, 4.007, 2.834], [6.011, 8.014, 2.834], [6.011, 12.022, 2.834], [6.011, 4.007, 2.834], [4.007, 4.007, 4.25], [4.007, 8.014, 4.25], [4.007, 0.0, 4.25], [0.0, 4.007, 4.25], [0.0, 8.014, 4.25], [0.0, 0.0, 4.25], [4.033, 6.005, 5.688], [4.05, 10.025, 5.668], [4.021, 2.0, 5.673], [-0.029, 6.015, 5.686], [-0.018, 10.021, 5.673], [-0.046, 1.997, 5.667], [2.018, 10.065, 7.011], [1.985, 1.959, 7.012], [2.002, 6.009, 7.042], [5.996, 1.995, 7.138], [6.025, 10.023, 7.141], [6.011, 6.01, 7.157], [2.106, 8.061, 8.394], [1.893, 3.959, 8.4], [2.0, 0.001, 8.475], [5.974, 3.99, 8.601], [6.011, -0.001, 8.597], [6.048, 8.026, 8.604], [3.831, 3.941, 9.858], [0.177, 8.084, 9.861], [3.947, 11.977, 9.961], [0.055, 0.049, 9.967], [3.956, 8.203, 10.022], [0.045, 3.816, 10.033], [3.255, 5.964, 11.26], [0.756, 6.061, 11.264], [3.606, 1.97, 11.386], [0.406, 10.054, 11.39], [4.054, 10.164, 11.533], [7.96, 1.853, 11.553], [6.057, 4.374, 12.115], [5.975, 7.655, 12.124], [2.176, 10.296, 13.422], [1.847, 1.718, 13.424], [5.04, 2.4, 13.54], [4.524, 5.818, 13.576], [7.516, 6.202, 13.579], [7.005, 9.618, 13.55], [6.02, -0.001, 14.143], [3.33, 8.062, 14.207], [0.697, 3.96, 14.209], [3.609, 0.283, 14.677], [0.417, 11.735, 14.681], [3.131, 3.695, 14.733], [0.894, 8.329, 14.743], [6.271, 4.369, 14.975], [5.764, 7.651, 14.976], [2.01, 6.01, 15.5], [7.353, 1.986, 15.521], [4.684, 10.033, 15.522], [1.88, 1.73, 16.119], [2.142, 10.299, 16.122], [4.847, 2.269, 16.187], [7.186, 9.758, 16.192], [4.492, 5.742, 16.25], [7.54, 6.281, 16.251], [6.015, 0.002, 16.742], [0.694, 3.988, 16.753], [3.322, 8.036, 16.752], [3.552, 0.319, 17.556], [6.25, 4.324, 17.623], [0.882, 8.349, 17.576], [3.136, 3.672, 17.574], [5.78, 7.696, 17.625], [0.464, 11.703, 17.556], [4.675, 10.032, 18.272], [7.353, 1.991, 18.271], [2.007, 6.011, 18.261], [1.763, 1.638, 18.963], [4.422, 5.643, 18.976], [7.097, 9.66, 18.976], [4.932, 2.363, 18.975], [7.607, 6.382, 18.977], [2.252, 10.386, 18.963], [6.015, -0.002, 19.605], [0.681, 3.998, 19.596], [3.333, 8.02, 19.596], [3.52, 0.279, 20.275], [6.207, 4.273, 20.292], [0.843, 8.303, 20.282], [3.17, 3.724, 20.282], [5.82, 7.756, 20.294], [0.492, 11.749, 20.277], [7.358, 2.002, 20.901], [2.005, 6.015, 20.89], [4.665, 10.027, 20.902], [4.913, 2.328, 21.685], [7.569, 6.346, 21.645], [2.221, 10.357, 21.685], [4.457, 5.675, 21.646], [7.112, 9.693, 21.687], [1.79, 1.664, 21.687], [6.013, 0.002, 22.417], [0.698, 4.014, 22.417], [3.316, 8.011, 22.42]]}, "structure_relaxed_in_r2scan": {"lattice_angstrom": [[8.015, 0.0, 0.0], [0.0, 12.022, 0.0], [-0.002, -4.004, 38.919]], "species": ["Si", "Si", "Si", "Si", "Si", "Si", "Ta", "Ta", "Ta", "Si", "Si", "Si", "Si", "Si", "Si", "Si", "Si", "Si", "Ta", "Ta", "Ta", "Ta", "Ta", "Ta", "Se", "Se", "Se", "Se", "Se", "Se", "Zn", "Zn", "Zn", "Zn", "Zn", "Se", "Se", "Se", "Se", "Se", "Se", "Zn", "Zn", "Zn", "Zn", "Zn", "Zn", "Se", "Se", "Se", "Se", "Se", "Se", "Zn", "Zn", "Zn", "Zn", "Zn", "Zn", "Se", "Se", "Se", "Se", "Se", "Se", "Zn", "Zn", "Zn", "Zn", "Zn", "Zn", "Se", "Se", "Se", "Se", "Se", "Se", "Zn", "Zn", "Zn", "Zn", "Zn", "Zn", "Se", "Se", "Se", "Se", "Se", "Se", "Zn", "Zn", "Zn", "Zn", "Zn", "Zn", "Se", "Se", "Se", "Se", "Se", "Se", "Zn", "Zn", "Zn", "Zn", "Zn", "Zn", "Se", "Se", "Se", "Se", "Se", "Se", "Zn", "Zn", "Zn", "Zn", "Zn", "Zn", "Se", "Se", "Se", "Se", "Se", "Se", "Se", "Se", "Ta", "Ta", "Ta", "Ta", "Ta", "Ta", "Si", "Si", "Si", "Si", "Si", "Si", "Si", "Si", "Si", "Ta", "Ta", "Ta", "Si", "Si", "Si", "Si", "Si", "Si", "Si", "Si", "Si", "Ta", "Ta", "Ta", "Ta", "Ta", "Ta", "Si", "Si", "Si", "Si", "Si", "Si", "Si", "Si", "Si", "Ta", "Ta", "Ta", "Si", "Si", "Si", "Si", "Si", "Si", "Si", "Si", "Si", "Ta", "Ta", "Ta", "Ta", "Ta", "Ta", "Si", "Si", "Si"], "cartesian_positions_angstrom": [[5.776, 11.647, -15.803], [6.26, 8.386, -15.803], [3.572, 4.383, -15.749], [0.45, 3.628, -15.749], [0.9, 0.393, -15.77], [3.122, 7.618, -15.771], [2.011, 10.017, -15.263], [4.651, 1.995, -15.21], [7.384, 6.016, -15.21], [7.585, 10.312, -14.526], [4.452, 9.72, -14.527], [7.09, 1.72, -14.404], [4.946, 6.291, -14.402], [2.219, 2.232, -14.327], [1.803, 5.78, -14.329], [6.017, 4.005, -13.916], [3.272, 11.961, -13.867], [0.75, 8.073, -13.868], [5.787, 11.498, -13.156], [6.251, 8.533, -13.156], [0.718, 0.338, -13.1], [3.303, 7.674, -13.101], [3.541, 4.321, -13.076], [0.479, 3.692, -13.076], [4.378, 9.688, -11.577], [7.658, 10.344, -11.576], [7.919, 5.822, -11.431], [4.103, 2.194, -11.428], [0.135, 2.0, -11.152], [3.874, 6.013, -11.15], [6.076, 5.956, -9.842], [5.948, 2.056, -9.842], [2.288, 1.962, -9.728], [1.719, 6.054, -9.729], [6.016, 10.017, -9.694], [2.066, 11.882, -8.631], [1.943, 8.156, -8.631], [2.003, 4.008, -8.434], [5.996, 0.051, -8.442], [6.012, 4.006, -8.403], [6.028, 7.962, -8.441], [0.145, 0.009, -7.167], [3.864, 8.005, -7.167], [3.903, -0.014, -7.084], [0.106, 8.028, -7.084], [3.987, 4.028, -6.999], [0.021, 3.987, -6.998], [4.003, 1.992, -5.647], [4.003, 6.048, -5.653], [4.004, 9.993, -5.676], [0.005, 1.966, -5.653], [0.005, 6.022, -5.647], [0.004, 10.044, -5.676], [6.011, 10.018, -4.25], [6.011, 2.004, -4.25], [6.011, 6.011, -4.25], [2.004, 10.018, -4.25], [2.004, 2.004, -4.25], [2.004, 6.011, -4.25], [6.011, 12.022, -2.834], [6.011, 4.007, -2.834], [6.011, 8.014, -2.834], [2.004, 12.022, -2.834], [2.004, 4.007, -2.834], [2.004, 8.014, -2.834], [0.0, 8.014, -1.417], [0.0, 0.0, -1.417], [0.0, 4.007, -1.417], [4.007, 8.014, -1.417], [4.007, 0.0, -1.417], [4.007, 4.007, -1.417], [0.0, 10.018, 0.0], [0.0, 2.004, 0.0], [0.0, 6.011, 0.0], [4.007, 10.018, 0.0], [4.007, 2.004, 0.0], [4.007, 6.011, 0.0], [2.004, 6.011, 1.417], [2.004, 10.018, 1.417], [2.004, 2.004, 1.417], [6.011, 6.011, 1.417], [6.011, 10.018, 1.417], [6.011, 2.004, 1.417], [2.004, 8.014, 2.834], [2.004, 12.022, 2.834], [2.004, 4.007, 2.834], [6.011, 8.014, 2.834], [6.011, 12.022, 2.834], [6.011, 4.007, 2.834], [4.007, 4.007, 4.25], [4.007, 8.014, 4.25], [4.007, 0.0, 4.25], [0.0, 4.007, 4.25], [0.0, 8.014, 4.25], [0.0, 0.0, 4.25], [4.025, 6.006, 5.687], [4.047, 10.025, 5.66], [4.027, 2.0, 5.666], [-0.018, 6.016, 5.687], [-0.018, 10.022, 5.666], [-0.039, 1.997, 5.66], [2.015, 10.047, 7.0], [1.993, 1.976, 7.0], [2.004, 6.011, 7.064], [6.002, 2.002, 7.124], [6.021, 10.021, 7.124], [6.011, 6.011, 7.138], [2.087, 8.072, 8.418], [1.922, 3.951, 8.418], [2.004, 0.001, 8.439], [6.001, 3.99, 8.58], [6.012, 0.0, 8.581], [6.023, 8.032, 8.579], [3.882, 3.968, 9.862], [0.127, 8.056, 9.864], [3.94, 11.967, 9.92], [0.069, 0.057, 9.921], [3.959, 8.205, 10.03], [0.05, 3.82, 10.032], [3.264, 5.978, 11.257], [0.752, 6.046, 11.257], [3.621, 1.96, 11.372], [0.394, 10.065, 11.372], [4.039, 10.192, 11.547], [7.988, 1.831, 11.549], [6.054, 4.364, 12.117], [5.978, 7.661, 12.117], [2.135, 10.305, 13.405], [1.881, 1.719, 13.405], [5.001, 2.393, 13.54], [4.518, 5.796, 13.595], [7.513, 6.229, 13.596], [7.032, 9.631, 13.541], [6.016, 0.001, 14.148], [3.339, 8.061, 14.213], [0.679, 3.964, 14.214], [3.615, 0.285, 14.686], [0.402, 11.74, 14.686], [3.108, 3.678, 14.754], [0.909, 8.346, 14.756], [6.284, 4.346, 14.936], [5.747, 7.678, 14.936], [2.009, 6.012, 15.47], [7.344, 2.002, 15.528], [4.687, 10.023, 15.528], [1.874, 1.708, 16.11], [2.143, 10.318, 16.11], [4.827, 2.264, 16.181], [7.204, 9.761, 16.182], [4.506, 5.73, 16.255], [7.526, 6.294, 16.255], [6.016, 0.002, 16.751], [0.69, 4.003, 16.762], [3.327, 8.022, 16.762], [3.555, 0.304, 17.576], [6.248, 4.307, 17.634], [0.89, 8.34, 17.602], [3.127, 3.685, 17.602], [5.783, 7.718, 17.634], [0.462, 11.721, 17.576], [4.678, 10.032, 18.292], [7.354, 1.993, 18.292], [2.009, 6.012, 18.291], [1.77, 1.648, 18.985], [4.426, 5.653, 18.996], [7.103, 9.666, 18.997], [4.929, 2.359, 18.997], [7.606, 6.372, 18.997], [2.247, 10.377, 18.985], [6.016, 0.002, 19.619], [0.678, 4.004, 19.609], [3.34, 8.02, 19.609], [3.518, 0.282, 20.311], [6.201, 4.282, 20.323], [0.842, 8.299, 20.307], [3.175, 3.726, 20.307], [5.83, 7.743, 20.324], [0.499, 11.743, 20.311], [7.355, 2.0, 20.914], [2.008, 6.013, 20.894], [4.676, 10.026, 20.914], [4.912, 2.324, 21.726], [7.582, 6.339, 21.695], [2.237, 10.351, 21.733], [4.45, 5.687, 21.695], [7.119, 9.702, 21.726], [1.78, 1.674, 21.733], [6.016, 0.002, 22.458], [0.686, 4.006, 22.46], [3.332, 8.019, 22.46]]}}, {"contact_face": "(0001)", "contact_strains_percent": [0.6, -3.2], "area_angstrom2": 96.3, "formula": "Se54Si80Ta41Zn47", "electron_barrier_eV": 0.9, "hole_barrier_eV": 1.39, "interface_energy_J_per_m2": 1.83, "rough_electron_barriers_at_the_semiconductors_upper_and_lower_faces_from_the_field_in_its_middle_eV": [1.06, 0.74], "k_mesh": [4, 2, 1], "largest_force_eV_per_angstrom": 0.056, "relaxation_settled": true, "thickest_mixed_layer_angstrom": 0.2, "contact_atoms": 121, "contact_atoms_over_3.6_angstrom_from_the_semiconductors": 91, "structure_from_the_learned_potential": {"lattice_angstrom": [[-8.015, 0.0, 0.0], [-4.007, -12.022, 0.0], [-4.08, -0.419, 42.718]], "species": ["Ta", "Ta", "Ta", "Si", "Si", "Si", "Ta", "Si", "Ta", "Si", "Si", "Si", "Si", "Si", "Si", "Si", "Si", "Si", "Si", "Si", "Si", "Si", "Si", "Si", "Si", "Ta", "Ta", "Ta", "Ta", "Ta", "Se", "Se", "Se", "Se", "Se", "Se", "Zn", "Zn", "Zn", "Zn", "Zn", "Zn", "Se", "Se", "Se", "Se", "Se", "Se", "Zn", "Zn", "Zn", "Zn", "Zn", "Zn", "Se", "Se", "Se", "Se", "Se", "Se", "Zn", "Zn", "Zn", "Zn", "Zn", "Zn", "Se", "Se", "Se", "Se", "Se", "Se", "Zn", "Zn", "Zn", "Zn", "Zn", "Zn", "Se", "Se", "Se", "Se", "Se", "Se", "Zn", "Zn", "Zn", "Zn", "Zn", "Zn", "Se", "Se", "Se", "Se", "Se", "Se", "Zn", "Zn", "Zn", "Zn", "Zn", "Zn", "Se", "Se", "Se", "Se", "Se", "Se", "Zn", "Zn", "Zn", "Zn", "Zn", "Zn", "Se", "Se", "Se", "Se", "Se", "Se", "Zn", "Zn", "Zn", "Zn", "Zn", "Se", "Se", "Se", "Se", "Se", "Ta", "Se", "Ta", "Ta", "Si", "Ta", "Si", "Ta", "Si", "Si", "Ta", "Si", "Si", "Si", "Si", "Si", "Si", "Si", "Si", "Si", "Si", "Si", "Ta", "Si", "Si", "Si", "Ta", "Si", "Si", "Ta", "Ta", "Ta", "Si", "Si", "Si", "Si", "Si", "Ta", "Ta", "Ta", "Ta", "Ta", "Si", "Si", "Si", "Si", "Si", "Ta", "Ta", "Ta", "Ta", "Ta", "Si", "Si", "Si", "Si", "Si", "Si", "Si", "Si", "Si", "Si", "Si", "Si", "Si", "Si", "Si", "Si", "Si", "Si", "Si", "Si", "Ta", "Ta", "Ta", "Ta", "Ta", "Si", "Si", "Si", "Si", "Si", "Ta", "Ta", "Ta", "Ta", "Ta", "Si", "Si", "Si", "Si", "Si"], "cartesian_positions_angstrom": [[-3.975, -3.19, -15.95], [-7.979, -0.79, -15.949], [-3.975, -8.001, -15.939], [-5.319, -10.462, -15.926], [-5.324, -5.653, -15.929], [-10.636, -10.345, -15.929], [-7.981, -5.587, -15.921], [-2.624, -5.538, -15.923], [-7.984, -10.415, -15.921], [-1.31, -3.252, -15.906], [-5.32, -0.846, -15.908], [-6.627, -3.132, -15.91], [-2.624, -0.728, -15.904], [-9.316, -8.066, -15.858], [-6.644, -7.934, -15.858], [-6.574, -5.572, -13.751], [-6.573, -10.42, -13.748], [-2.585, -3.21, -13.752], [-6.588, -0.742, -13.754], [-9.392, -10.422, -13.746], [-9.385, -5.576, -13.735], [-5.364, -3.225, -13.748], [-1.35, -0.766, -13.742], [-10.602, -7.981, -13.724], [-5.362, -8.011, -13.722], [-3.975, -10.397, -13.698], [-3.974, -5.604, -13.698], [-7.978, -3.148, -13.69], [-3.968, -0.827, -13.686], [-7.982, -8.006, -13.574], [-7.998, -9.822, -11.512], [-8.019, -6.207, -11.51], [-8.031, -2.182, -11.303], [-4.017, -1.81, -11.306], [-3.99, -10.129, -11.204], [-3.997, -5.897, -11.206], [-6.044, -6.027, -9.934], [-6.035, -10.002, -9.928], [-9.964, -9.996, -9.925], [-9.976, -6.045, -9.921], [-6.025, -1.993, -9.931], [-2.02, -2.015, -9.924], [-6.03, -4.014, -8.521], [-6.027, -12.014, -8.516], [-9.997, -12.008, -8.511], [-1.986, -4.025, -8.513], [-6.033, -8.013, -8.497], [-9.986, -8.019, -8.484], [-4.01, -4.035, -7.107], [-4.006, -11.993, -7.105], [-4.006, -8.015, -7.091], [-4.003, -0.02, -7.072], [-8.012, -3.986, -7.074], [-8.005, -8.014, -7.042], [-8.014, -5.995, -5.663], [-8.015, -1.976, -5.679], [-4.008, -6.019, -5.674], [-4.007, -2.032, -5.679], [-8.013, -10.033, -5.662], [-4.008, -10.01, -5.674], [-6.011, -10.018, -4.25], [-6.011, -6.011, -4.25], [-10.018, -10.018, -4.25], [-2.004, -6.011, -4.25], [-2.004, -2.004, -4.25], [-6.011, -2.004, -4.25], [-6.011, -8.014, -2.834], [-6.011, -4.007, -2.834], [-10.018, -8.014, -2.834], [-2.004, -4.007, -2.834], [-2.004, 0.0, -2.834], [-6.011, 0.0, -2.834], [0.0, 0.0, -1.417], [-4.007, -8.014, -1.417], [-4.007, 0.0, -1.417], [-8.014, -8.014, -1.417], [-8.014, -4.007, -1.417], [-4.007, -4.007, -1.417], [-4.007, -10.018, 0.0], [-4.007, -6.011, 0.0], [-8.014, -10.018, 0.0], [-8.014, -6.011, 0.0], [-8.014, -2.004, 0.0], [-4.007, -2.004, 0.0], [-6.011, -2.004, 1.417], [-10.018, -10.018, 1.417], [-2.004, -2.004, 1.417], [-6.011, -10.018, 1.417], [-6.011, -6.011, 1.417], [-2.004, -6.011, 1.417], [-6.011, 0.0, 2.834], [-10.018, -8.014, 2.834], [-2.004, 0.0, 2.834], [-6.011, -8.014, 2.834], [-6.011, -4.007, 2.834], [-2.004, -4.007, 2.834], [-4.007, -4.007, 4.25], [-4.007, 0.0, 4.25], [-8.014, -4.007, 4.25], [0.0, 0.0, 4.25], [-4.007, -8.014, 4.25], [-8.014, -8.014, 4.25], [-4.041, -2.001, 5.666], [-8.039, -10.027, 5.684], [-7.991, -1.994, 5.682], [-3.984, -10.01, 5.648], [-4.006, -6.02, 5.653], [-8.021, -6.012, 5.673], [-2.021, -2.034, 7.021], [-5.979, -9.813, 7.026], [-10.038, -6.158, 7.088], [-5.997, -6.162, 7.076], [-6.004, -1.947, 7.148], [-10.055, -9.895, 7.145], [-5.912, -11.983, 8.329], [-5.926, -4.046, 8.419], [-2.018, -4.035, 8.458], [-9.888, -8.015, 8.622], [-10.142, -11.968, 8.634], [-6.197, -8.025, 8.607], [-7.946, -11.538, 9.454], [-4.038, -7.975, 9.589], [-7.959, -4.035, 9.656], [-3.995, -3.925, 9.922], [-1.436, -0.482, 10.69], [-3.919, -1.603, 11.081], [-4.115, -10.451, 11.104], [-4.033, -6.007, 11.129], [-8.508, -9.839, 11.274], [-7.772, -2.191, 11.25], [-10.064, -12.011, 11.496], [-8.059, -5.804, 11.697], [-8.061, -3.597, 13.577], [-8.057, -8.433, 13.578], [-5.41, -8.4, 13.64], [-4.05, -6.018, 13.642], [-9.396, -10.768, 13.639], [-4.061, -1.239, 13.652], [-10.728, -8.412, 13.656], [-5.398, -3.627, 13.66], [-4.038, -10.804, 13.654], [-6.626, -6.004, 13.652], [-2.692, -3.635, 13.662], [-9.492, -6.018, 13.664], [-6.656, -10.824, 13.677], [-6.702, -1.244, 13.681], [-1.449, -1.19, 13.727], [-6.709, -8.482, 15.802], [-6.713, -3.69, 15.8], [-9.407, -8.346, 15.798], [-1.392, -3.547, 15.81], [-10.71, -10.886, 15.836], [-8.056, -6.021, 15.835], [-5.404, -1.138, 15.835], [-5.412, -10.764, 15.852], [-2.699, -1.268, 15.86], [-8.062, -10.828, 15.855], [-5.396, -5.957, 15.884], [-2.706, -6.075, 15.884], [-8.056, -1.195, 15.884], [-4.052, -3.611, 15.896], [-4.054, -8.419, 15.894], [-8.787, -2.413, 18.034], [-4.778, -0.006, 18.033], [-4.785, -9.629, 18.048], [-8.784, -7.223, 18.019], [-4.784, -4.818, 18.048], [-6.058, -2.413, 18.012], [-2.048, -0.006, 18.033], [-10.06, -9.619, 18.016], [-6.06, -7.228, 18.036], [-2.044, -4.808, 18.035], [-3.321, -2.404, 18.053], [-11.336, -12.016, 18.042], [-7.333, -9.619, 18.028], [-3.321, -7.215, 18.05], [-7.336, -4.811, 18.022], [-8.058, -3.612, 20.214], [-4.052, -1.205, 20.217], [-4.051, -10.825, 20.219], [-8.059, -8.42, 20.215], [-4.052, -6.016, 20.214], [-5.409, -3.667, 20.222], [-1.396, -1.267, 20.224], [-9.414, -10.882, 20.221], [-5.405, -8.48, 20.229], [-9.412, -6.079, 20.223], [-6.7, -1.146, 20.22], [-6.703, -10.76, 20.228], [-10.707, -8.362, 20.226], [-6.703, -5.951, 20.224], [-2.695, -3.55, 20.229], [-5.408, -1.147, 22.424], [-5.406, -10.762, 22.427], [-9.414, -8.362, 22.426], [-5.408, -5.958, 22.427], [-1.398, -3.552, 22.42], [-6.701, -3.672, 22.425], [-2.693, -1.266, 22.422], [-10.706, -10.883, 22.43], [-6.7, -8.477, 22.426], [-2.694, -6.079, 22.424], [-4.051, -3.612, 22.431], [-8.056, -1.206, 22.431], [-8.057, -10.823, 22.434], [-4.05, -8.421, 22.436], [-8.057, -6.017, 22.434], [-8.787, -2.409, 24.602], [-4.781, -0.004, 24.605], [-4.778, -9.624, 24.62], [-8.787, -7.221, 24.607], [-4.775, -4.815, 24.612], [-6.053, -2.412, 24.62], [-2.045, -0.009, 24.614], [-10.065, -9.618, 24.628], [-6.049, -7.226, 24.628], [-2.046, -4.814, 24.612], [-3.318, -2.411, 24.604], [-11.338, -12.026, 24.615], [-7.327, -9.619, 24.609], [-3.32, -7.216, 24.622], [-7.325, -4.816, 24.608]]}, "structure_relaxed_in_r2scan": {"lattice_angstrom": [[-8.015, 0.0, 0.0], [-4.007, -12.022, 0.0], [-4.077, -0.416, 42.764]], "species": ["Ta", "Ta", "Ta", "Si", "Si", "Si", "Ta", "Si", "Ta", "Si", "Si", "Si", "Si", "Si", "Si", "Si", "Si", "Si", "Si", "Si", "Si", "Si", "Si", "Si", "Si", "Ta", "Ta", "Ta", "Ta", "Ta", "Se", "Se", "Se", "Se", "Se", "Se", "Zn", "Zn", "Zn", "Zn", "Zn", "Zn", "Se", "Se", "Se", "Se", "Se", "Se", "Zn", "Zn", "Zn", "Zn", "Zn", "Zn", "Se", "Se", "Se", "Se", "Se", "Se", "Zn", "Zn", "Zn", "Zn", "Zn", "Zn", "Se", "Se", "Se", "Se", "Se", "Se", "Zn", "Zn", "Zn", "Zn", "Zn", "Zn", "Se", "Se", "Se", "Se", "Se", "Se", "Zn", "Zn", "Zn", "Zn", "Zn", "Zn", "Se", "Se", "Se", "Se", "Se", "Se", "Zn", "Zn", "Zn", "Zn", "Zn", "Zn", "Se", "Se", "Se", "Se", "Se", "Se", "Zn", "Zn", "Zn", "Zn", "Zn", "Zn", "Se", "Se", "Se", "Se", "Se", "Se", "Zn", "Zn", "Zn", "Zn", "Zn", "Se", "Se", "Se", "Se", "Se", "Ta", "Se", "Ta", "Ta", "Si", "Ta", "Si", "Ta", "Si", "Si", "Ta", "Si", "Si", "Si", "Si", "Si", "Si", "Si", "Si", "Si", "Si", "Si", "Ta", "Si", "Si", "Si", "Ta", "Si", "Si", "Ta", "Ta", "Ta", "Si", "Si", "Si", "Si", "Si", "Ta", "Ta", "Ta", "Ta", "Ta", "Si", "Si", "Si", "Si", "Si", "Ta", "Ta", "Ta", "Ta", "Ta", "Si", "Si", "Si", "Si", "Si", "Si", "Si", "Si", "Si", "Si", "Si", "Si", "Si", "Si", "Si", "Si", "Si", "Si", "Si", "Si", "Ta", "Ta", "Ta", "Ta", "Ta", "Si", "Si", "Si", "Si", "Si", "Ta", "Ta", "Ta", "Ta", "Ta", "Si", "Si", "Si", "Si", "Si"], "cartesian_positions_angstrom": [[-3.98, -3.162, -15.937], [-7.997, -0.821, -15.939], [-3.985, -8.002, -15.908], [-5.34, -10.491, -15.917], [-5.329, -5.66, -15.915], [-10.655, -10.343, -15.915], [-7.99, -5.582, -15.901], [-2.63, -5.516, -15.917], [-7.996, -10.424, -15.901], [-1.327, -3.258, -15.894], [-5.339, -0.843, -15.899], [-6.638, -3.141, -15.899], [-2.634, -0.725, -15.894], [-9.339, -8.069, -15.862], [-6.644, -7.937, -15.862], [-6.572, -5.578, -13.72], [-6.57, -10.4, -13.738], [-2.589, -3.211, -13.731], [-6.596, -0.722, -13.744], [-9.412, -10.432, -13.715], [-9.414, -5.607, -13.735], [-5.381, -3.262, -13.742], [-1.374, -0.776, -13.728], [-10.581, -7.973, -13.707], [-5.402, -8.035, -13.708], [-3.99, -10.4, -13.719], [-3.981, -5.606, -13.719], [-7.987, -3.146, -13.679], [-3.989, -0.838, -13.679], [-7.991, -8.003, -13.575], [-8.039, -9.874, -11.553], [-7.962, -6.137, -11.552], [-8.001, -2.19, -11.28], [-3.998, -1.81, -11.285], [-4.012, -10.107, -11.195], [-3.972, -5.916, -11.196], [-5.997, -6.031, -9.922], [-6.033, -10.025, -9.924], [-10.004, -9.99, -9.92], [-9.967, -6.003, -9.924], [-6.0, -1.999, -9.923], [-1.993, -2.004, -9.931], [-6.017, -4.016, -8.511], [-6.035, -12.021, -8.504], [-9.995, -12.007, -8.51], [-1.966, -4.006, -8.503], [-6.048, -8.024, -8.507], [-9.965, -8.0, -8.504], [-3.997, -4.032, -7.108], [-4.004, -11.995, -7.11], [-4.001, -8.013, -7.118], [-4.01, -0.021, -7.068], [-7.997, -3.983, -7.069], [-8.006, -8.013, -7.04], [-8.012, -5.996, -5.66], [-8.012, -1.975, -5.674], [-4.006, -6.023, -5.68], [-4.006, -2.03, -5.673], [-8.014, -10.03, -5.66], [-4.006, -10.004, -5.68], [-6.011, -10.018, -4.25], [-6.011, -6.011, -4.25], [-10.018, -10.018, -4.25], [-2.004, -6.011, -4.25], [-2.004, -2.004, -4.25], [-6.011, -2.004, -4.25], [-6.011, -8.014, -2.834], [-6.011, -4.007, -2.834], [-10.018, -8.014, -2.834], [-2.004, -4.007, -2.834], [-2.004, 0.0, -2.834], [-6.011, 0.0, -2.834], [0.0, 0.0, -1.417], [-4.007, -8.014, -1.417], [-4.007, 0.0, -1.417], [-8.014, -8.014, -1.417], [-8.014, -4.007, -1.417], [-4.007, -4.007, -1.417], [-4.007, -10.018, 0.0], [-4.007, -6.011, 0.0], [-8.014, -10.018, 0.0], [-8.014, -6.011, 0.0], [-8.014, -2.004, 0.0], [-4.007, -2.004, 0.0], [-6.011, -2.004, 1.417], [-10.018, -10.018, 1.417], [-2.004, -2.004, 1.417], [-6.011, -10.018, 1.417], [-6.011, -6.011, 1.417], [-2.004, -6.011, 1.417], [-6.011, 0.0, 2.834], [-10.018, -8.014, 2.834], [-2.004, 0.0, 2.834], [-6.011, -8.014, 2.834], [-6.011, -4.007, 2.834], [-2.004, -4.007, 2.834], [-4.007, -4.007, 4.25], [-4.007, 0.0, 4.25], [-8.014, -4.007, 4.25], [0.0, 0.0, 4.25], [-4.007, -8.014, 4.25], [-8.014, -8.014, 4.25], [-4.032, -2.0, 5.641], [-8.033, -10.024, 5.673], [-7.98, -1.998, 5.66], [-3.976, -10.008, 5.643], [-3.994, -6.023, 5.646], [-8.007, -6.012, 5.66], [-2.015, -2.029, 6.986], [-5.975, -9.819, 7.019], [-10.018, -6.173, 7.072], [-5.99, -6.19, 7.06], [-5.988, -1.928, 7.116], [-10.044, -9.902, 7.142], [-5.914, -11.992, 8.303], [-5.864, -4.044, 8.358], [-2.024, -4.031, 8.414], [-9.86, -8.014, 8.607], [-10.2, -11.977, 8.588], [-6.2, -8.033, 8.597], [-7.992, -11.672, 9.371], [-4.023, -7.891, 9.511], [-7.931, -3.9, 9.479], [-3.975, -3.887, 9.938], [-1.356, -0.531, 10.646], [-3.804, -1.597, 11.064], [-4.122, -10.478, 11.086], [-4.043, -5.985, 11.11], [-8.474, -9.897, 11.299], [-7.717, -2.254, 11.233], [-10.056, -12.033, 11.535], [-8.069, -5.92, 11.774], [-8.07, -3.616, 13.605], [-8.07, -8.406, 13.602], [-5.396, -8.391, 13.663], [-4.057, -6.025, 13.645], [-9.417, -10.72, 13.605], [-4.071, -1.232, 13.665], [-10.751, -8.399, 13.662], [-5.38, -3.624, 13.661], [-4.057, -10.819, 13.637], [-6.631, -6.008, 13.714], [-2.721, -3.641, 13.668], [-9.503, -5.978, 13.72], [-6.676, -10.808, 13.677], [-6.719, -1.274, 13.659], [-1.446, -1.193, 13.744], [-6.714, -8.481, 15.832], [-6.713, -3.692, 15.829], [-9.425, -8.339, 15.826], [-1.406, -3.536, 15.844], [-10.726, -10.897, 15.85], [-8.066, -6.012, 15.863], [-5.419, -1.118, 15.854], [-5.417, -10.75, 15.858], [-2.714, -1.268, 15.868], [-8.077, -10.821, 15.872], [-5.39, -5.952, 15.916], [-2.731, -6.078, 15.918], [-8.064, -1.193, 15.92], [-4.06, -3.606, 15.924], [-4.066, -8.413, 15.92], [-8.793, -2.425, 18.066], [-4.78, -0.008, 18.063], [-4.788, -9.624, 18.082], [-8.782, -7.221, 18.065], [-4.79, -4.816, 18.089], [-6.064, -2.406, 18.049], [-2.049, -0.002, 18.05], [-10.059, -9.621, 18.053], [-6.061, -7.222, 18.08], [-2.054, -4.808, 18.078], [-3.327, -2.401, 18.083], [-11.336, -12.009, 18.074], [-7.338, -9.61, 18.054], [-3.322, -7.22, 18.091], [-7.344, -4.811, 18.064], [-8.063, -3.608, 20.261], [-4.058, -1.207, 20.263], [-4.055, -10.822, 20.265], [-8.061, -8.421, 20.262], [-4.055, -6.014, 20.266], [-5.422, -3.665, 20.254], [-1.408, -1.265, 20.248], [-9.42, -10.885, 20.252], [-5.417, -8.483, 20.26], [-9.419, -6.083, 20.256], [-6.704, -1.143, 20.248], [-6.704, -10.76, 20.25], [-10.703, -8.363, 20.258], [-6.704, -5.946, 20.257], [-2.696, -3.546, 20.258], [-5.418, -1.145, 22.466], [-5.414, -10.76, 22.472], [-9.422, -8.362, 22.472], [-5.415, -5.954, 22.474], [-1.407, -3.552, 22.465], [-6.703, -3.671, 22.467], [-2.695, -1.264, 22.466], [-10.709, -10.884, 22.474], [-6.701, -8.476, 22.471], [-2.696, -6.08, 22.473], [-4.056, -3.612, 22.458], [-8.062, -1.203, 22.458], [-8.062, -10.822, 22.468], [-4.053, -8.421, 22.463], [-8.062, -6.017, 22.468], [-8.793, -2.407, 24.646], [-4.791, -0.008, 24.651], [-4.78, -9.622, 24.662], [-8.791, -7.222, 24.661], [-4.779, -4.814, 24.656], [-6.059, -2.408, 24.663], [-2.056, 0.0, 24.657], [-10.068, -9.618, 24.67], [-6.055, -7.22, 24.671], [-2.046, -4.816, 24.658], [-3.324, -2.41, 24.645], [-11.344, -12.024, 24.655], [-7.332, -9.615, 24.66], [-3.328, -7.217, 24.664], [-7.326, -4.81, 24.652]]}}, {"contact_face": "(10-10)", "contact_strains_percent": [4.2, -1.6], "area_angstrom2": 96.3, "formula": "Se56Si54Ta33Zn47", "electron_barrier_eV": 1.1, "hole_barrier_eV": 1.19, "interface_energy_J_per_m2": 1.4, "rough_electron_barriers_at_the_semiconductors_upper_and_lower_faces_from_the_field_in_its_middle_eV": [0.79, 1.41], "k_mesh": [4, 2, 1], "largest_force_eV_per_angstrom": 0.048, "relaxation_settled": true, "thickest_mixed_layer_angstrom": 0.0, "contact_atoms": 87, "contact_atoms_over_3.6_angstrom_from_the_semiconductors": 60, "structure_from_the_learned_potential": {"lattice_angstrom": [[8.015, 0.0, 0.0], [0.0, 12.022, 0.0], [3.312, -3.882, 38.831]], "species": ["Si", "Si", "Si", "Si", "Si", "Si", "Ta", "Ta", "Ta", "Si", "Si", "Si", "Si", "Si", "Si", "Si", "Si", "Si", "Ta", "Ta", "Ta", "Ta", "Ta", "Ta", "Se", "Se", "Se", "Se", "Se", "Se", "Se", "Zn", "Zn", "Zn", "Zn", "Zn", "Se", "Se", "Se", "Se", "Se", "Se", "Zn", "Zn", "Zn", "Zn", "Zn", "Zn", "Se", "Se", "Se", "Se", "Se", "Se", "Zn", "Zn", "Zn", "Zn", "Zn", "Zn", "Se", "Se", "Se", "Se", "Se", "Se", "Zn", "Zn", "Zn", "Zn", "Zn", "Zn", "Se", "Se", "Se", "Se", "Se", "Se", "Zn", "Zn", "Zn", "Zn", "Zn", "Zn", "Se", "Se", "Se", "Se", "Se", "Se", "Zn", "Zn", "Zn", "Zn", "Zn", "Zn", "Se", "Se", "Se", "Se", "Se", "Se", "Zn", "Zn", "Zn", "Zn", "Zn", "Zn", "Se", "Se", "Se", "Se", "Se", "Se", "Zn", "Zn", "Zn", "Zn", "Zn", "Zn", "Se", "Se", "Se", "Se", "Se", "Se", "Se", "Ta", "Ta", "Ta", "Ta", "Ta", "Ta", "Si", "Si", "Si", "Si", "Si", "Si", "Si", "Si", "Si", "Ta", "Ta", "Ta", "Si", "Si", "Si", "Si", "Si", "Si", "Si", "Si", "Si", "Ta", "Ta", "Ta", "Ta", "Ta", "Ta", "Si", "Si", "Si", "Si", "Si", "Si", "Si", "Si", "Si", "Ta", "Ta", "Ta", "Si", "Si", "Si", "Si", "Si", "Si", "Si", "Si", "Si", "Ta", "Ta", "Ta", "Ta", "Ta", "Ta", "Si", "Si", "Si"], "cartesian_positions_angstrom": [[2.005, 7.558, -15.966], [1.594, 4.117, -15.938], [7.009, 8.112, -15.934], [4.606, 3.564, -15.915], [7.318, 11.564, -15.897], [4.308, 12.11, -15.868], [4.532, 7.836, -15.276], [7.079, 3.844, -15.25], [1.804, 11.86, -15.118], [3.403, 5.525, -14.697], [0.2, 6.178, -14.698], [0.76, 9.415, -14.594], [2.843, 2.273, -14.536], [5.588, 10.156, -14.499], [6.044, 1.484, -14.426], [3.242, 9.634, -13.913], [0.367, 1.986, -13.861], [5.809, 5.86, -13.918], [1.998, 7.35, -13.322], [7.455, 11.433, -13.295], [4.567, 3.606, -13.249], [7.059, 8.121, -13.259], [1.579, 4.35, -13.249], [4.196, 12.115, -13.209], [1.763, 11.985, -12.443], [3.441, 5.569, -11.698], [0.247, 6.291, -11.655], [0.344, 2.764, -11.537], [4.054, 10.036, -11.373], [7.726, 9.771, -11.278], [4.316, 1.925, -11.241], [1.986, 9.967, -10.02], [2.141, 2.093, -9.963], [5.94, 2.074, -9.454], [1.918, 6.002, -9.754], [5.846, 9.863, -9.696], [1.984, 12.032, -8.619], [6.068, 4.208, -8.57], [5.95, 7.813, -8.547], [6.05, -0.068, -8.438], [1.992, 8.048, -8.486], [2.022, 3.994, -8.425], [3.97, 0.002, -7.087], [7.897, 8.014, -7.133], [4.13, 4.042, -7.1], [4.064, 8.013, -7.083], [7.952, 4.008, -7.064], [0.06, 12.008, -7.047], [4.005, 2.013, -5.687], [4.002, 6.016, -5.648], [3.996, 10.026, -5.672], [0.005, 1.995, -5.661], [0.005, 6.025, -5.662], [0.008, 9.998, -5.669], [6.011, 10.018, -4.25], [6.011, 2.004, -4.25], [6.011, 6.011, -4.25], [2.004, 10.018, -4.25], [2.004, 2.004, -4.25], [2.004, 6.011, -4.25], [6.011, 12.022, -2.834], [6.011, 4.007, -2.834], [6.011, 8.014, -2.834], [2.004, 12.022, -2.834], [2.004, 4.007, -2.834], [2.004, 8.014, -2.834], [0.0, 8.014, -1.417], [0.0, 0.0, -1.417], [0.0, 4.007, -1.417], [4.007, 8.014, -1.417], [4.007, 0.0, -1.417], [4.007, 4.007, -1.417], [0.0, 10.018, 0.0], [0.0, 2.004, 0.0], [0.0, 6.011, 0.0], [4.007, 10.018, 0.0], [4.007, 2.004, 0.0], [4.007, 6.011, 0.0], [2.004, 6.011, 1.417], [2.004, 10.018, 1.417], [2.004, 2.004, 1.417], [6.011, 6.011, 1.417], [6.011, 10.018, 1.417], [6.011, 2.004, 1.417], [2.004, 8.014, 2.834], [2.004, 12.022, 2.834], [2.004, 4.007, 2.834], [6.011, 8.014, 2.834], [6.011, 12.022, 2.834], [6.011, 4.007, 2.834], [4.007, 4.007, 4.25], [4.007, 8.014, 4.25], [4.007, 0.0, 4.25], [0.0, 4.007, 4.25], [0.0, 8.014, 4.25], [0.0, 0.0, 4.25], [3.965, 6.012, 5.664], [4.0, 10.024, 5.679], [4.002, 1.999, 5.679], [0.009, 6.014, 5.675], [0.022, 10.022, 5.678], [0.014, 1.993, 5.689], [5.988, 6.022, 7.013], [6.022, 10.013, 7.054], [6.009, 2.002, 7.072], [2.018, 1.956, 7.115], [2.011, 10.055, 7.117], [1.992, 6.01, 7.124], [5.971, 4.048, 8.448], [5.93, 7.996, 8.461], [6.123, 12.005, 8.48], [1.938, 3.966, 8.518], [1.946, 8.052, 8.531], [2.145, 12.011, 8.632], [3.984, 3.999, 9.855], [7.911, 7.945, 9.885], [0.069, 0.113, 9.952], [7.915, 4.051, 9.942], [3.978, 8.022, 9.932], [4.226, 11.907, 10.015], [3.143, 6.0, 11.178], [4.74, 2.035, 11.248], [7.905, 9.996, 11.267], [7.438, 6.037, 11.335], [0.223, 2.116, 11.382], [4.325, 9.874, 11.518], [2.318, 0.036, 12.687], [6.533, 1.709, 13.337], [6.278, 10.245, 13.348], [0.997, 6.243, 13.367], [1.351, 9.778, 13.421], [3.984, 5.684, 13.486], [3.509, 2.151, 13.483], [6.479, 5.952, 14.192], [0.986, 2.036, 14.224], [3.855, 9.9, 14.252], [7.616, 8.225, 14.589], [2.679, 7.716, 14.634], [7.914, 11.758, 14.647], [2.238, 4.217, 14.651], [5.293, 3.701, 14.656], [4.934, 0.178, 14.669], [2.417, 11.966, 15.38], [5.148, 7.948, 15.426], [7.775, 3.992, 15.444], [0.884, 6.362, 16.034], [6.226, 10.35, 16.036], [6.661, 1.589, 16.035], [1.346, 9.593, 16.048], [3.521, 2.322, 16.088], [4.034, 5.596, 16.107], [6.478, 5.969, 16.737], [1.081, 1.963, 16.747], [3.787, 9.964, 16.77], [5.336, 3.634, 17.436], [-0.012, 11.648, 17.425], [2.668, 7.643, 17.438], [2.211, 4.288, 17.439], [4.881, 0.27, 17.429], [7.574, 8.301, 17.432], [7.78, 3.967, 18.214], [2.432, 11.97, 18.222], [5.12, 7.965, 18.227], [3.957, 5.695, 18.835], [6.617, 1.678, 18.808], [1.276, 9.703, 18.842], [3.6, 2.226, 18.817], [6.271, 10.242, 18.835], [0.939, 6.237, 18.833], [6.46, 5.975, 19.519], [1.098, 1.956, 19.495], [3.77, 9.967, 19.52], [2.201, 4.333, 20.131], [4.853, 0.318, 20.12], [7.541, 8.343, 20.15], [5.371, 3.6, 20.119], [0.009, 11.603, 20.135], [2.692, 7.599, 20.145], [5.118, 7.97, 20.847], [7.797, 3.96, 20.822], [2.429, 11.977, 20.833], [4.012, 5.65, 21.525], [6.664, 1.625, 21.477], [1.318, 9.647, 21.57], [0.89, 6.289, 21.539], [3.558, 2.288, 21.48], [6.214, 10.288, 21.55], [6.458, 5.968, 22.336], [1.103, 1.954, 22.329], [3.766, 9.976, 22.328]]}, "structure_relaxed_in_r2scan": {"lattice_angstrom": [[8.015, 0.0, 0.0], [0.0, 12.022, 0.0], [3.312, -3.9, 38.894]], "species": ["Si", "Si", "Si", "Si", "Si", "Si", "Ta", "Ta", "Ta", "Si", "Si", "Si", "Si", "Si", "Si", "Si", "Si", "Si", "Ta", "Ta", "Ta", "Ta", "Ta", "Ta", "Se", "Se", "Se", "Se", "Se", "Se", "Se", "Zn", "Zn", "Zn", "Zn", "Zn", "Se", "Se", "Se", "Se", "Se", "Se", "Zn", "Zn", "Zn", "Zn", "Zn", "Zn", "Se", "Se", "Se", "Se", "Se", "Se", "Zn", "Zn", "Zn", "Zn", "Zn", "Zn", "Se", "Se", "Se", "Se", "Se", "Se", "Zn", "Zn", "Zn", "Zn", "Zn", "Zn", "Se", "Se", "Se", "Se", "Se", "Se", "Zn", "Zn", "Zn", "Zn", "Zn", "Zn", "Se", "Se", "Se", "Se", "Se", "Se", "Zn", "Zn", "Zn", "Zn", "Zn", "Zn", "Se", "Se", "Se", "Se", "Se", "Se", "Zn", "Zn", "Zn", "Zn", "Zn", "Zn", "Se", "Se", "Se", "Se", "Se", "Se", "Zn", "Zn", "Zn", "Zn", "Zn", "Zn", "Se", "Se", "Se", "Se", "Se", "Se", "Se", "Ta", "Ta", "Ta", "Ta", "Ta", "Ta", "Si", "Si", "Si", "Si", "Si", "Si", "Si", "Si", "Si", "Ta", "Ta", "Ta", "Si", "Si", "Si", "Si", "Si", "Si", "Si", "Si", "Si", "Ta", "Ta", "Ta", "Ta", "Ta", "Ta", "Si", "Si", "Si", "Si", "Si", "Si", "Si", "Si", "Si", "Ta", "Ta", "Ta", "Si", "Si", "Si", "Si", "Si", "Si", "Si", "Si", "Si", "Ta", "Ta", "Ta", "Ta", "Ta", "Ta", "Si", "Si", "Si"], "cartesian_positions_angstrom": [[2.013, 7.543, -15.957], [1.639, 4.143, -15.934], [7.025, 8.149, -15.93], [4.629, 3.562, -15.914], [7.332, 11.56, -15.882], [4.336, 12.135, -15.85], [4.548, 7.859, -15.282], [7.112, 3.847, -15.248], [1.823, 11.879, -15.105], [3.445, 5.545, -14.658], [0.191, 6.189, -14.663], [0.808, 9.417, -14.582], [2.853, 2.3, -14.54], [5.599, 10.174, -14.491], [6.065, 1.494, -14.428], [3.268, 9.658, -13.922], [0.4, 2.016, -13.866], [5.824, 5.875, -13.928], [2.023, 7.32, -13.306], [7.47, 11.442, -13.294], [4.602, 3.583, -13.243], [7.086, 8.184, -13.238], [1.594, 4.386, -13.269], [4.209, 12.135, -13.233], [1.786, 11.972, -12.412], [3.475, 5.567, -11.689], [0.239, 6.312, -11.652], [0.288, 2.74, -11.519], [3.996, 9.907, -11.388], [7.686, 9.798, -11.245], [4.291, 1.922, -11.244], [1.949, 9.973, -10.005], [2.113, 2.083, -9.962], [5.978, 2.087, -9.51], [1.935, 5.997, -9.758], [5.803, 9.835, -9.679], [1.977, 12.031, -8.6], [6.073, 4.208, -8.565], [5.937, 7.785, -8.529], [6.029, -0.06, -8.457], [1.975, 8.045, -8.474], [2.025, 3.987, -8.416], [3.963, 0.006, -7.085], [7.884, 8.003, -7.126], [4.138, 4.035, -7.102], [4.048, 8.008, -7.078], [7.951, 4.003, -7.064], [0.042, 12.001, -7.053], [4.006, 2.013, -5.678], [4.002, 6.009, -5.641], [3.996, 10.028, -5.667], [0.002, 1.989, -5.658], [0.004, 6.017, -5.651], [0.003, 9.996, -5.666], [6.011, 10.018, -4.25], [6.011, 2.004, -4.25], [6.011, 6.011, -4.25], [2.004, 10.018, -4.25], [2.004, 2.004, -4.25], [2.004, 6.011, -4.25], [6.011, 12.022, -2.834], [6.011, 4.007, -2.834], [6.011, 8.014, -2.834], [2.004, 12.022, -2.834], [2.004, 4.007, -2.834], [2.004, 8.014, -2.834], [0.0, 8.014, -1.417], [0.0, 0.0, -1.417], [0.0, 4.007, -1.417], [4.007, 8.014, -1.417], [4.007, 0.0, -1.417], [4.007, 4.007, -1.417], [0.0, 10.018, 0.0], [0.0, 2.004, 0.0], [0.0, 6.011, 0.0], [4.007, 10.018, 0.0], [4.007, 2.004, 0.0], [4.007, 6.011, 0.0], [2.004, 6.011, 1.417], [2.004, 10.018, 1.417], [2.004, 2.004, 1.417], [6.011, 6.011, 1.417], [6.011, 10.018, 1.417], [6.011, 2.004, 1.417], [2.004, 8.014, 2.834], [2.004, 12.022, 2.834], [2.004, 4.007, 2.834], [6.011, 8.014, 2.834], [6.011, 12.022, 2.834], [6.011, 4.007, 2.834], [4.007, 4.007, 4.25], [4.007, 8.014, 4.25], [4.007, 0.0, 4.25], [0.0, 4.007, 4.25], [0.0, 8.014, 4.25], [0.0, 0.0, 4.25], [3.945, 6.016, 5.65], [3.99, 10.024, 5.673], [3.991, 2.0, 5.674], [-0.005, 6.016, 5.664], [0.01, 10.022, 5.675], [-0.007, 1.994, 5.687], [5.968, 6.031, 6.99], [6.006, 10.029, 7.053], [5.989, 1.993, 7.086], [2.0, 1.966, 7.104], [1.997, 10.061, 7.11], [1.976, 6.016, 7.115], [5.906, 4.068, 8.422], [5.908, 7.998, 8.441], [6.082, 12.001, 8.497], [1.891, 3.982, 8.5], [1.925, 8.051, 8.522], [2.121, 12.019, 8.608], [3.923, 4.006, 9.863], [7.884, 7.949, 9.879], [0.057, 0.132, 9.939], [7.838, 4.1, 9.911], [3.964, 8.004, 9.919], [4.162, 11.908, 10.048], [3.039, 6.006, 11.183], [4.726, 2.052, 11.206], [7.904, 10.011, 11.248], [7.357, 6.061, 11.345], [0.205, 2.172, 11.305], [4.25, 9.837, 11.52], [2.312, 0.088, 12.651], [6.568, 1.681, 13.317], [6.316, 10.244, 13.348], [1.033, 6.27, 13.336], [1.374, 9.777, 13.411], [3.995, 5.654, 13.443], [3.564, 2.136, 13.478], [6.53, 5.955, 14.198], [1.008, 1.995, 14.223], [3.888, 9.9, 14.262], [7.65, 8.213, 14.589], [2.724, 7.721, 14.64], [7.953, 11.743, 14.674], [2.246, 4.192, 14.639], [5.345, 3.702, 14.633], [4.956, 0.162, 14.688], [2.453, 11.95, 15.396], [5.181, 7.948, 15.444], [7.805, 3.976, 15.479], [0.919, 6.356, 16.02], [6.261, 10.334, 16.048], [6.682, 1.588, 16.036], [1.357, 9.592, 16.038], [3.566, 2.307, 16.066], [4.038, 5.572, 16.074], [6.492, 5.96, 16.729], [1.115, 1.932, 16.742], [3.804, 9.968, 16.765], [5.366, 3.634, 17.445], [0.014, 11.651, 17.456], [2.694, 7.65, 17.454], [2.231, 4.256, 17.452], [4.916, 0.25, 17.456], [7.592, 8.281, 17.448], [7.805, 3.96, 18.253], [2.46, 11.968, 18.259], [5.145, 7.957, 18.253], [3.974, 5.68, 18.854], [6.644, 1.666, 18.839], [1.298, 9.689, 18.875], [3.623, 2.215, 18.838], [6.294, 10.236, 18.864], [0.96, 6.238, 18.855], [6.476, 5.967, 19.573], [1.126, 1.95, 19.545], [3.8, 9.958, 19.565], [2.221, 4.315, 20.169], [4.885, 0.306, 20.166], [7.561, 8.332, 20.191], [5.39, 3.587, 20.153], [0.033, 11.606, 20.176], [2.709, 7.592, 20.185], [5.133, 7.966, 20.873], [7.81, 3.953, 20.86], [2.456, 11.966, 20.867], [4.031, 5.647, 21.563], [6.698, 1.628, 21.533], [1.339, 9.656, 21.615], [0.905, 6.269, 21.582], [3.572, 2.272, 21.528], [6.243, 10.272, 21.587], [6.472, 5.962, 22.395], [1.129, 1.955, 22.382], [3.794, 9.974, 22.385]]}}], "notes_on_the_results": {"notes": ["in cells 1, 2 and 3 the two interfaces together are rich in the semiconductor's anions, as the search could choose among a face's endings and add atoms; a real contact with fewer to draw on could have another barrier", "the search could add or remove atoms at the chemical potentials given, as if from a reservoir, and the interface energy includes what that gained; had the two crystals been their only source, with pure elements left over, the same cells would give 2.33 J/m², or less if those elements reacted in turn", "the calculated gap is 0.2 to 0.4 eV narrower than the measured one"]}, "run_times": ["structure search with the learned potential PET-MAD, 3 runs (190 to 222 atoms): 1,198 to 1,303 s each on 16 vCPUs (AMD EPYC).", "r²SCAN relaxation in our DFT code, 2 runs (190 atoms): 343 to 358 s each on 16 vCPUs (AMD EPYC).", "r²SCAN single point in our DFT code (190 atoms): 291 s on 60 vCPUs (Intel Xeon).", "r²SCAN relaxation in our DFT code (222 atoms): 363 s on 60 vCPUs (AMD EPYC).", "r²SCAN single point in our DFT code, 2 runs (190 to 222 atoms): 132 to 210 s each on 60 vCPUs (AMD EPYC, Intel Xeon)."]}